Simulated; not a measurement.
{"series": "on hydroxylated hexagonal La₂O₃(0001), with 10.0 OH per nm²: first MCl₄ binds at O–H and loses Cl as HCl; and in this step H₂O replaces the grafted group's Cl with OH, releasing HCl", "what_changes": "the central atom M", "about": "These values are gathered from the members' own records, and the series may have further members that aren't given here. A pair of members is compared in the methods that have both. The methods disagree on it if two put it in opposite orders, each by more than any stated margin, and it's otherwise too close to tell if one is within that margin. Signs are counted likewise. A percentage is null where the mean size is within the margin. Agreement between methods doesn't show that they're right.", "quantities": [{"quantity": "the barrier from the lowest earlier minimum on the surface to the saddle, in eV", "methods_and_checks": ["Plane-wave PAW DFT on slabs in the DFT code, with no zero-point terms. A learned potential proposed the structures, r²SCAN+rVV10 converged them, and any other method is a single point on those. This sort of step missed our check against measurements. Against 4 measured apparent activation energies, of silanes with silica's OH and of water with Al–CH₃, with zero-point terms added, r²SCAN+rVV10 was off by 0.27 eV on average (31% of their mean size), and too low in 2. On the same structures the error was 0.26 eV (30%) in HSE06-D3(BJ), 0.28 eV (33%) in rev-vdW-DF2, 0.48 eV (56%) in RPBE. Of 5 differences over 0.3 eV between those cases, r²SCAN+rVV10 had the right sign in 3, and was off by 0.45 eV (55%) on average. One reference was measured in supercritical CO₂, and one is our slope through two measured rates. No barrier of a metal precursor, or on a nitride, was checked. As a rough test of energies, one molecule's ligand exchanges in r²SCAN+rVV10 released this share of a whole cycle's measured heat, which includes the film's condensation: 72% for Al₂O₃. RPBE has no dispersion term, so can put a state that dispersion binds, as it does a large adsorbed molecule, far too high. The methods' agreement is therefore also counted without it."], "members": [{"member": "Hf", "note": "Its own record lists a doubt. It counts from the gas bound at another site.", "r²SCAN+rVV10": 1.13, "HSE06-D3(BJ)": 1.19, "rev-vdW-DF2": 1.06, "RPBE": 0.87, "ωB97M-V": 1.08}, {"member": "Ti", "note": "Its own record lists a doubt. It counts from the gas bound at another site.", "r²SCAN+rVV10": 0.97, "HSE06-D3(BJ)": 1.03, "rev-vdW-DF2": 0.95, "RPBE": 0.89, "ωB97M-V": 0.9}, {"member": "Zr", "note": "Its own record lists a doubt. It counts from the gas bound at another site.", "r²SCAN+rVV10": 1.1, "HSE06-D3(BJ)": 1.16, "rev-vdW-DF2": 1.05, "RPBE": 0.98, "ωB97M-V": 1.03}], "agreement": {"margin": 0.03, "all methods but RPBE": {"on_each_member's_sign": {"agree": 3, "disagree": 0}, "on_each_pair's_order": {"agree": 2, "disagree": 0, "too_close_to_tell": 1}}, "all methods": {"on_each_member's_sign": {"agree": 3, "disagree": 0}, "on_each_pair's_order": {"agree": 1, "disagree": 1, "too_close_to_tell": 1}}, "HSE06-D3(BJ) against r²SCAN+rVV10": {"on_each_member's_sign": {"agree": 3, "disagree": 0}, "on_each_pair's_order": {"agree": 2, "disagree": 0, "too_close_to_tell": 1}, "mean_difference": 0.06, "mean_absolute_difference_as_percent_of_the_mean_size": 5.6, "mean_absolute_difference_in_changes_between_members_as_percent_of_their_mean_size": 0.0}, "rev-vdW-DF2 against r²SCAN+rVV10": {"on_each_member's_sign": {"agree": 3, "disagree": 0}, "on_each_pair's_order": {"agree": 2, "disagree": 0, "too_close_to_tell": 1}, "mean_difference": -0.0467, "mean_absolute_difference_as_percent_of_the_mean_size": 4.4, "mean_absolute_difference_in_changes_between_members_as_percent_of_their_mean_size": 31.2}, "ωB97M-V against r²SCAN+rVV10": {"on_each_member's_sign": {"agree": 3, "disagree": 0}, "on_each_pair's_order": {"agree": 2, "disagree": 0, "too_close_to_tell": 1}, "mean_difference": -0.0633, "mean_absolute_difference_as_percent_of_the_mean_size": 5.9, "mean_absolute_difference_in_changes_between_members_as_percent_of_their_mean_size": 12.5}, "RPBE against r²SCAN+rVV10": {"on_each_member's_sign": {"agree": 3, "disagree": 0}, "on_each_pair's_order": {"agree": 1, "disagree": 0, "too_close_to_tell": 2}, "mean_difference": -0.153, "mean_absolute_difference_as_percent_of_the_mean_size": 14.4, "mean_absolute_difference_in_changes_between_members_as_percent_of_their_mean_size": 112.5}}}, {"quantity": "the largest rise on the whole way from the reactants to the products, any desorption included, in eV", "methods_and_checks": ["Plane-wave PAW DFT on slabs in the DFT code, with no zero-point terms. A learned potential proposed the structures, r²SCAN+rVV10 converged them, and any other method is a single point on those. This sort of step missed our check against measurements. Against 4 measured apparent activation energies, of silanes with silica's OH and of water with Al–CH₃, with zero-point terms added, r²SCAN+rVV10 was off by 0.27 eV on average (31% of their mean size), and too low in 2. On the same structures the error was 0.26 eV (30%) in HSE06-D3(BJ), 0.28 eV (33%) in rev-vdW-DF2, 0.48 eV (56%) in RPBE. Of 5 differences over 0.3 eV between those cases, r²SCAN+rVV10 had the right sign in 3, and was off by 0.45 eV (55%) on average. One reference was measured in supercritical CO₂, and one is our slope through two measured rates. No barrier of a metal precursor, or on a nitride, was checked. As a rough test of energies, one molecule's ligand exchanges in r²SCAN+rVV10 released this share of a whole cycle's measured heat, which includes the film's condensation: 72% for Al₂O₃. RPBE has no dispersion term, so can put a state that dispersion binds, as it does a large adsorbed molecule, far too high. The methods' agreement is therefore also counted without it."], "members": [{"member": "Hf", "note": "Its own record lists a doubt. It counts from the gas bound at another site.", "r²SCAN+rVV10": 1.54, "HSE06-D3(BJ)": 1.63, "rev-vdW-DF2": 1.4, "RPBE": 0.92, "ωB97M-V": 1.46}, {"member": "Ti", "note": "Its own record lists a doubt. It counts from the gas bound at another site.", "r²SCAN+rVV10": 1.51, "HSE06-D3(BJ)": 1.59, "rev-vdW-DF2": 1.39, "RPBE": 0.89, "ωB97M-V": 1.42}, {"member": "Zr", "note": "Its own record lists a doubt. It counts from the gas bound at another site.", "r²SCAN+rVV10": 1.59, "HSE06-D3(BJ)": 1.67, "rev-vdW-DF2": 1.45, "RPBE": 0.98, "ωB97M-V": 1.5}], "agreement": {"margin": 0.03, "all methods but RPBE": {"on_each_member's_sign": {"agree": 3, "disagree": 0}, "on_each_pair's_order": {"agree": 2, "disagree": 0, "too_close_to_tell": 1}}, "all methods": {"on_each_member's_sign": {"agree": 3, "disagree": 0}, "on_each_pair's_order": {"agree": 2, "disagree": 0, "too_close_to_tell": 1}}, "HSE06-D3(BJ) against r²SCAN+rVV10": {"on_each_member's_sign": {"agree": 3, "disagree": 0}, "on_each_pair's_order": {"agree": 2, "disagree": 0, "too_close_to_tell": 1}, "mean_difference": 0.0833, "mean_absolute_difference_as_percent_of_the_mean_size": 5.4, "mean_absolute_difference_in_changes_between_members_as_percent_of_their_mean_size": 12.5}, "rev-vdW-DF2 against r²SCAN+rVV10": {"on_each_member's_sign": {"agree": 3, "disagree": 0}, "on_each_pair's_order": {"agree": 2, "disagree": 0, "too_close_to_tell": 1}, "mean_difference": -0.133, "mean_absolute_difference_as_percent_of_the_mean_size": 8.6, "mean_absolute_difference_in_changes_between_members_as_percent_of_their_mean_size": 25.0}, "ωB97M-V against r²SCAN+rVV10": {"on_each_member's_sign": {"agree": 3, "disagree": 0}, "on_each_pair's_order": {"agree": 2, "disagree": 0, "too_close_to_tell": 1}, "mean_difference": -0.0867, "mean_absolute_difference_as_percent_of_the_mean_size": 5.6, "mean_absolute_difference_in_changes_between_members_as_percent_of_their_mean_size": 12.5}, "RPBE against r²SCAN+rVV10": {"on_each_member's_sign": {"agree": 3, "disagree": 0}, "on_each_pair's_order": {"agree": 2, "disagree": 0, "too_close_to_tell": 1}, "mean_difference": -0.617, "mean_absolute_difference_as_percent_of_the_mean_size": 39.9, "mean_absolute_difference_in_changes_between_members_as_percent_of_their_mean_size": 12.5}}}, {"quantity": "the saddle's energy from the gas, in eV", "methods_and_checks": ["Plane-wave PAW DFT on slabs in the DFT code, with no zero-point terms. A learned potential proposed the structures, r²SCAN+rVV10 converged them, and any other method is a single point on those. This sort of step missed our check against measurements. Against 4 measured apparent activation energies, of silanes with silica's OH and of water with Al–CH₃, with zero-point terms added, r²SCAN+rVV10 was off by 0.27 eV on average (31% of their mean size), and too low in 2. On the same structures the error was 0.26 eV (30%) in HSE06-D3(BJ), 0.28 eV (33%) in rev-vdW-DF2, 0.48 eV (56%) in RPBE. Of 5 differences over 0.3 eV between those cases, r²SCAN+rVV10 had the right sign in 3, and was off by 0.45 eV (55%) on average. One reference was measured in supercritical CO₂, and one is our slope through two measured rates. No barrier of a metal precursor, or on a nitride, was checked. As a rough test of energies, one molecule's ligand exchanges in r²SCAN+rVV10 released this share of a whole cycle's measured heat, which includes the film's condensation: 72% for Al₂O₃. RPBE has no dispersion term, so can put a state that dispersion binds, as it does a large adsorbed molecule, far too high. The methods' agreement is therefore also counted without it."], "members": [{"member": "Hf", "note": "Its own record lists a doubt.", "r²SCAN+rVV10": 0.17, "HSE06-D3(BJ)": 0.26, "rev-vdW-DF2": 0.19, "RPBE": 0.47, "ωB97M-V": 0.2}, {"member": "Ti", "note": "Its own record lists a doubt.", "r²SCAN+rVV10": -0.02, "HSE06-D3(BJ)": 0.06, "rev-vdW-DF2": 0.05, "RPBE": 0.46, "ωB97M-V": -0.01}, {"member": "Zr", "note": "Its own record lists a doubt.", "r²SCAN+rVV10": 0.13, "HSE06-D3(BJ)": 0.22, "rev-vdW-DF2": 0.18, "RPBE": 0.58, "ωB97M-V": 0.14}], "agreement": {"margin": 0.03, "all methods but RPBE": {"on_each_member's_sign": {"agree": 2, "disagree": 0, "too_close_to_tell": 1}, "on_each_pair's_order": {"agree": 2, "disagree": 0, "too_close_to_tell": 1}}, "all methods": {"on_each_member's_sign": {"agree": 2, "disagree": 0, "too_close_to_tell": 1}, "on_each_pair's_order": {"agree": 1, "disagree": 1, "too_close_to_tell": 1}}, "HSE06-D3(BJ) against r²SCAN+rVV10": {"on_each_member's_sign": {"agree": 2, "disagree": 0, "too_close_to_tell": 1}, "on_each_pair's_order": {"agree": 3, "disagree": 0}, "mean_difference": 0.0867, "mean_absolute_difference_as_percent_of_the_mean_size": 81.2, "mean_absolute_difference_in_changes_between_members_as_percent_of_their_mean_size": 5.3}, "rev-vdW-DF2 against r²SCAN+rVV10": {"on_each_member's_sign": {"agree": 2, "disagree": 0, "too_close_to_tell": 1}, "on_each_pair's_order": {"agree": 2, "disagree": 0, "too_close_to_tell": 1}, "mean_difference": 0.0467, "mean_absolute_difference_as_percent_of_the_mean_size": 43.7, "mean_absolute_difference_in_changes_between_members_as_percent_of_their_mean_size": 26.3}, "ωB97M-V against r²SCAN+rVV10": {"on_each_member's_sign": {"agree": 2, "disagree": 0, "too_close_to_tell": 1}, "on_each_pair's_order": {"agree": 3, "disagree": 0}, "mean_difference": 0.0167, "mean_absolute_difference_as_percent_of_the_mean_size": 15.6, "mean_absolute_difference_in_changes_between_members_as_percent_of_their_mean_size": 10.5}, "RPBE against r²SCAN+rVV10": {"on_each_member's_sign": {"agree": 2, "disagree": 0, "too_close_to_tell": 1}, "on_each_pair's_order": {"agree": 1, "disagree": 1, "too_close_to_tell": 1}, "mean_difference": 0.41, "mean_absolute_difference_as_percent_of_the_mean_size": 384.4, "mean_absolute_difference_in_changes_between_members_as_percent_of_their_mean_size": 94.7}}}, {"quantity": "the adsorption energy, in eV", "methods_and_checks": ["Plane-wave PAW DFT on slabs in the DFT code, with no zero-point terms. A learned potential proposed the structures, r²SCAN+rVV10 converged them, and any other method is a single point on those. This sort of step missed our check against measurements. Against 4 measured apparent activation energies, of silanes with silica's OH and of water with Al–CH₃, with zero-point terms added, r²SCAN+rVV10 was off by 0.27 eV on average (31% of their mean size), and too low in 2. On the same structures the error was 0.26 eV (30%) in HSE06-D3(BJ), 0.28 eV (33%) in rev-vdW-DF2, 0.48 eV (56%) in RPBE. Of 5 differences over 0.3 eV between those cases, r²SCAN+rVV10 had the right sign in 3, and was off by 0.45 eV (55%) on average. One reference was measured in supercritical CO₂, and one is our slope through two measured rates. No barrier of a metal precursor, or on a nitride, was checked. As a rough test of energies, one molecule's ligand exchanges in r²SCAN+rVV10 released this share of a whole cycle's measured heat, which includes the film's condensation: 72% for Al₂O₃. RPBE has no dispersion term, so can put a state that dispersion binds, as it does a large adsorbed molecule, far too high. The methods' agreement is therefore also counted without it."], "members": [{"member": "Hf", "note": "Its own record lists a doubt. In its adsorbed state a bond of the surface's own has already changed.", "r²SCAN+rVV10": -0.96, "HSE06-D3(BJ)": -0.93, "rev-vdW-DF2": -0.87, "RPBE": -0.39, "ωB97M-V": -0.88}, {"member": "Ti", "note": "Its own record lists a doubt. In its adsorbed state a bond of the surface's own has already changed.", "r²SCAN+rVV10": -0.99, "HSE06-D3(BJ)": -0.97, "rev-vdW-DF2": -0.9, "RPBE": -0.43, "ωB97M-V": -0.91}, {"member": "Zr", "note": "Its own record lists a doubt. In its adsorbed state a bond of the surface's own has already changed.", "r²SCAN+rVV10": -0.97, "HSE06-D3(BJ)": -0.94, "rev-vdW-DF2": -0.88, "RPBE": -0.4, "ωB97M-V": -0.89}], "agreement": {"margin": 0.03, "all methods but RPBE": {"on_each_member's_sign": {"agree": 3, "disagree": 0}, "on_each_pair's_order": {"agree": 0, "disagree": 0, "too_close_to_tell": 3}}, "all methods": {"on_each_member's_sign": {"agree": 3, "disagree": 0}, "on_each_pair's_order": {"agree": 0, "disagree": 0, "too_close_to_tell": 3}}, "HSE06-D3(BJ) against r²SCAN+rVV10": {"on_each_member's_sign": {"agree": 3, "disagree": 0}, "on_each_pair's_order": {"agree": 0, "disagree": 0, "too_close_to_tell": 3}, "mean_difference": 0.0267, "mean_absolute_difference_as_percent_of_the_mean_size": 2.7, "mean_absolute_difference_in_changes_between_members_as_percent_of_their_mean_size": null}, "rev-vdW-DF2 against r²SCAN+rVV10": {"on_each_member's_sign": {"agree": 3, "disagree": 0}, "on_each_pair's_order": {"agree": 0, "disagree": 0, "too_close_to_tell": 3}, "mean_difference": 0.09, "mean_absolute_difference_as_percent_of_the_mean_size": 9.2, "mean_absolute_difference_in_changes_between_members_as_percent_of_their_mean_size": null}, "ωB97M-V against r²SCAN+rVV10": {"on_each_member's_sign": {"agree": 3, "disagree": 0}, "on_each_pair's_order": {"agree": 0, "disagree": 0, "too_close_to_tell": 3}, "mean_difference": 0.08, "mean_absolute_difference_as_percent_of_the_mean_size": 8.2, "mean_absolute_difference_in_changes_between_members_as_percent_of_their_mean_size": null}, "RPBE against r²SCAN+rVV10": {"on_each_member's_sign": {"agree": 3, "disagree": 0}, "on_each_pair's_order": {"agree": 0, "disagree": 0, "too_close_to_tell": 3}, "mean_difference": 0.567, "mean_absolute_difference_as_percent_of_the_mean_size": 58.2, "mean_absolute_difference_in_changes_between_members_as_percent_of_their_mean_size": null}}}, {"quantity": "the reaction energy, in eV", "methods_and_checks": ["Plane-wave PAW DFT on slabs in the DFT code, with no zero-point terms. A learned potential proposed the structures, r²SCAN+rVV10 converged them, and any other method is a single point on those. This sort of step missed our check against measurements. Against 4 measured apparent activation energies, of silanes with silica's OH and of water with Al–CH₃, with zero-point terms added, r²SCAN+rVV10 was off by 0.27 eV on average (31% of their mean size), and too low in 2. On the same structures the error was 0.26 eV (30%) in HSE06-D3(BJ), 0.28 eV (33%) in rev-vdW-DF2, 0.48 eV (56%) in RPBE. Of 5 differences over 0.3 eV between those cases, r²SCAN+rVV10 had the right sign in 3, and was off by 0.45 eV (55%) on average. One reference was measured in supercritical CO₂, and one is our slope through two measured rates. No barrier of a metal precursor, or on a nitride, was checked. As a rough test of energies, one molecule's ligand exchanges in r²SCAN+rVV10 released this share of a whole cycle's measured heat, which includes the film's condensation: 72% for Al₂O₃. RPBE has no dispersion term, so can put a state that dispersion binds, as it does a large adsorbed molecule, far too high. The methods' agreement is therefore also counted without it."], "members": [{"member": "Hf", "note": "Its own record lists a doubt.", "r²SCAN+rVV10": 0.57, "HSE06-D3(BJ)": 0.7, "rev-vdW-DF2": 0.54, "RPBE": 0.52, "ωB97M-V": 0.58}, {"member": "Ti", "note": "Its own record lists a doubt.", "r²SCAN+rVV10": 0.52, "HSE06-D3(BJ)": 0.63, "rev-vdW-DF2": 0.49, "RPBE": 0.46, "ωB97M-V": 0.51}, {"member": "Zr", "note": "Its own record lists a doubt.", "r²SCAN+rVV10": 0.62, "HSE06-D3(BJ)": 0.73, "rev-vdW-DF2": 0.57, "RPBE": 0.55, "ωB97M-V": 0.61}], "agreement": {"margin": 0.03, "all methods but RPBE": {"on_each_member's_sign": {"agree": 3, "disagree": 0}, "on_each_pair's_order": {"agree": 2, "disagree": 0, "too_close_to_tell": 1}}, "all methods": {"on_each_member's_sign": {"agree": 3, "disagree": 0}, "on_each_pair's_order": {"agree": 2, "disagree": 0, "too_close_to_tell": 1}}, "HSE06-D3(BJ) against r²SCAN+rVV10": {"on_each_member's_sign": {"agree": 3, "disagree": 0}, "on_each_pair's_order": {"agree": 2, "disagree": 0, "too_close_to_tell": 1}, "mean_difference": 0.117, "mean_absolute_difference_as_percent_of_the_mean_size": 20.5, "mean_absolute_difference_in_changes_between_members_as_percent_of_their_mean_size": 20.0}, "rev-vdW-DF2 against r²SCAN+rVV10": {"on_each_member's_sign": {"agree": 3, "disagree": 0}, "on_each_pair's_order": {"agree": 2, "disagree": 0, "too_close_to_tell": 1}, "mean_difference": -0.0367, "mean_absolute_difference_as_percent_of_the_mean_size": 6.4, "mean_absolute_difference_in_changes_between_members_as_percent_of_their_mean_size": 20.0}, "ωB97M-V against r²SCAN+rVV10": {"on_each_member's_sign": {"agree": 3, "disagree": 0}, "on_each_pair's_order": {"agree": 2, "disagree": 0, "too_close_to_tell": 1}, "mean_difference": -0.00333, "mean_absolute_difference_as_percent_of_the_mean_size": 1.8, "mean_absolute_difference_in_changes_between_members_as_percent_of_their_mean_size": 20.0}, "RPBE against r²SCAN+rVV10": {"on_each_member's_sign": {"agree": 3, "disagree": 0}, "on_each_pair's_order": {"agree": 2, "disagree": 0, "too_close_to_tell": 1}, "mean_difference": -0.06, "mean_absolute_difference_as_percent_of_the_mean_size": 10.5, "mean_absolute_difference_in_changes_between_members_as_percent_of_their_mean_size": 20.0}}}]}